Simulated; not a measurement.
{"formula": "C20H8N2S4", "space_group": "P2_1/c", "property": "orbital make-up of the electronic states", "method": {"name": "r²SCAN+rVV10, with Löwdin's projections of the states", "program": "our DFT code", "known_error": "In our tests on 61 crystals, our DFT code and VASP agreed within 0.05 eV on a centre and 1 point on a share nine times in ten, but another choice of orbitals often changes a share by 10 to 60% of itself, and typically moves a centre by 0.1 eV, or by 0.3 for an early metal's d and 0.7 for a metal's p."}, "notes": ["Our DFT code projects the states on free atoms' orbitals, made orthogonal by Löwdin's method, and our own script averages over energy, so counts and shares are approximate.", "A shell's centre is the mean energy of the middle 80% of its filled states, over all its element's atoms, and its marks are the means around their 10% and 90% points. Its count includes its share of the bonds, so a formally empty shell has one too.", "What a shell has below the lowest energy that is counted, as in the 2s bands of N, O and F, is left out, so its count can be short.", "Energies are from the valence-band top, and states are counted down to −12 eV. A shell may have gaps between its marks, so its centre is a mean and needn't be a level. Weight in a distant band can pull a mark far out, and the centre too.", "The shares of the highest filled and the lowest empty state are means over any states that are degenerate with them. Those within 0.3 eV can differ, since a flatter band nearby can outweigh that state.", "The rest of the states lies in shells that aren't named, such as most elements' outer s, or in no orbital, as between the atoms.", "The remaining notes are on the crystal's structure and ground state.", "In a crystal of molecules, the gap in r²SCAN+rVV10 was typically 35 to 45% narrower than by G₀W₀ in our tests."], "structure": {"cell": {"a": 11.116, "b": 4.994, "c": 17.524, "beta": 126.92}, "sites": [["C", "4e", 0.0472, 0.0476, 0.3789], ["C", "4e", 0.0708, 0.6769, 0.4813], ["C", "4e", 0.0909, 0.1554, 0.0774], ["C", "4e", 0.1132, 0.5267, 0.1792], ["C", "4e", 0.1341, 0.6286, 0.9556], ["C", "4e", 0.1372, 0.2734, 0.8697], ["C", "4e", 0.1771, 0.1705, 0.6572], ["C", "4e", 0.2238, 0.6785, 0.2607], ["C", "4e", 0.2875, 0.1827, 0.4372], ["C", "4e", 0.3662, 0.5934, 0.2986], ["H", "4e", 0.0929, 0.1185, 0.8161], ["H", "4e", 0.1995, 0.6564, 0.7896], ["H", "4e", 0.3796, 0.2892, 0.4459], ["H", "4e", 0.4716, 0.674, 0.3592], ["N", "4e", 0.1587, 0.5213, 0.5576], ["S", "4e", 0.3236, 0.5744, 0.0138], ["S", "4e", 0.3701, 0.169, 0.7369]], "relaxed_in": "r²SCAN+rVV10", "starting_structure": "a measured one from the Crystallography Open Database"}, "values": {"filled_shells": {"C 2p": {"electrons_per_atom": 2.7, "centre_eV": -5.08, "lower_mark_eV": -9.4, "upper_mark_eV": -0.9}, "H 1s": {"electrons_per_atom": 0.7, "centre_eV": -6.63, "lower_mark_eV": -9.8, "upper_mark_eV": -4.2}, "N 2p": {"electrons_per_atom": 3.5, "centre_eV": -3.97, "lower_mark_eV": -9.3, "upper_mark_eV": -0.9}, "S 3p": {"electrons_per_atom": 3.7, "centre_eV": -3.64, "lower_mark_eV": -7.3, "upper_mark_eV": -0.8}}, "shares_within_0.3_eV_of_the_valence_band_top_percent": {"C 2p": 78, "S 3p": 15, "N 2p": 5, "the rest": 1}, "shares_within_0.3_eV_of_the_conduction_band_bottom_percent": {"C 2p": 49, "N 2p": 34, "S 3p": 14, "the rest": 4}, "shares_of_the_highest_filled_state_percent": {"C 2p": 81, "S 3p": 17, "N 2p": 1, "the rest": 1}, "shares_of_the_lowest_empty_state_percent": {"C 2p": 51, "N 2p": 32, "S 3p": 13, "the rest": 4}}, "ground_state": {"method": "r²SCAN+rVV10", "program": "our DFT code", "energy_above_hull_meV_per_atom": 227, "magnetic_order": "none"}, "run_times": {"this_property": ["Our DFT code, r²SCAN+rVV10 single point with density of states (68 atoms, 45 k-points, 220-point k-mesh for the density of states): 3.8 min on 16 vCPUs (Intel Xeon)."]}}